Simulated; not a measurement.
{"formula": "YV6Sn4Ge2", "space_group": "P6/mmm", "property": "optical response and colour of a metal", "method": {"name": "r²SCAN", "program": "dft", "known_error": "In our tests on 21 metals, its reflectance near 633 nm missed the measured one by 4 percentage points in the median, but by 19 to 28 in copper, TiN and AuAl₂, and in an earlier test by 38 in VN."}, "notes": ["The spectrum is that of independent particles, without local fields or spin–orbit coupling. The free electrons' damping isn't calculated, but taken as 0.1 eV. The transitions between bands are smeared by 0.1 eV, and their lifetimes, which would smooth peaks and dips, are left out.", "A reflectance is a flat surface's at normal incidence, and the colour is that of its mirror reflection in daylight. They and ε are means over polarisations. The film is free-standing and has that mean ε, and the sunlight is AM1.5G. The sphere is far smaller than the wavelength, and a value for a range is a mean over photon energy.", "These are the figures of the magnetic order that is given, and can change much with that order. The plasma energy and colour can be far off if the moments are false. Its magnetic order, with its orbitals, has less symmetry than the structure, and so adds to any difference between polarisations. Domains, or warmth, would average that part out.", "The lowest plasmon is taken as the first energy at which ε₁ rises through zero with an ε₂ under 2, or under 5 if that zero is sharp. The strongest peak of energy loss can lie far higher. Over 8 eV ε₁ often grazes zero, so the plasmon can be many eV wide, and another zero could have counted. Its energy hasn't been tested against measurement.", "The remaining notes are on the crystal's structure and ground state.", "r²SCAN puts grey tin, the reference for Sn, about 0.1 eV per atom too far below white tin, the metal (against the real difference in Mehl et al., arXiv:2010.07168). So a metal's formation energy can be about 0.1 eV too high for each Sn atom, as our fit to measured intermetallics also finds, with a wide scatter. That changes its energy above the hull only where elemental Sn is a competing phase."], "caution": "The crystal's structure or ground state is in some doubt; see the notes after the results.", "values": {"unscreened_plasma_energy_of_free_electrons_eV": 2.34, "polarisation_of_plasmon_and_onset": "across c", "lowest_plasmon_eV": 17.08, "interband_onset_eV": null, "reflectance_percent": {"450 nm": 46, "550 nm": 50, "633 nm": 50, "650 nm": 51}, "permittivity_at_633_nm": {"ε1": 7.5, "ε2": 21}, "interband_ε2": {"0.5 eV": 43, "0.75 eV": 31, "1 eV": 27, "1.25 eV": 23, "1.5 eV": 24, "2 eV": 21, "3 eV": 16, "5 eV": 14}, "colour_CIELAB": {"L*": 76, "a*": -1, "b*": 3, "C*": 3}, "sunlight_absorbed_by_an_opaque_piece_percent": 49, "daylight_through_a_10_nm_film_percent": 22, "width_of_hyperbolic_range_eV": null, "absorption_of_a_small_sphere_in_water_um2_per_um3": {"400 to 700 nm": 12, "700 to 1350 nm": 4.4}, "mean_interband_ε2_from_800_to_2500_nm": 28}, "structure": {"cell": {"a": 5.442, "c": 8.932}, "sites": [["Y", "1a", 0, 0, 0], ["V", "6i", 0.5, 0, 0.2346], ["Sn", "2d", "1/3", "2/3", 0.5], ["Sn", "2e", 0, 0, 0.3359], ["Ge", "2c", "1/3", "2/3", 0]], "relaxed_in": "r²SCAN", "starting_structure": "a calculated one from the Open Quantum Materials Database"}, "ground_state": {"method": "r²SCAN", "program": "dft", "energy_above_hull_meV_per_atom": 14, "magnetic_order": "ferrimagnetic", "kind_of_order_is_decided_in_this_method": false}, "notes_on_the_results": {"notes": ["The free electrons' plasma energy is 2.34 eV (2.5 across c and 1.9 along c). The plasmon is given for light polarised across c, where the crystal conducts best. That polarisation's ε₁ first rises through zero at 0.48 eV, but with an ε₂ of 52 that is too damped to count as a plasmon. The lowest zero that is sharp, or has little loss, is the plasmon at 17.08 eV.", "For light polarised across c, the ε₂ of the transitions between bands is already over 1 at 0.3 eV, the lowest energy that is looked at, so no onset is given. A clear window, in which it stays under 1 just above the plasmon, is looked for only where the plasmon lies under 5 eV.", "At 633 nm, depending on the polarisation, it reflects 48% across c and 54% along c, a contrast of 6 points.", "The absorption of a small sphere of it in water has no strong, clear peak between 0.5 and 5 eV, but rises to 38 μm² per μm³ by 5 eV. The sphere's plasmon needs ε₁ near −3.5 and a small ε₂.", "From 0.3 eV, the lowest energy that is looked at, to 0.63 eV, ε₁ is negative for one polarisation and positive for another, and that is the widest of several such stretches. But to count as hyperbolic it has to be larger in size than ε₂ in both, and no such range is 0.05 eV wide. Within that stretch it comes nearest at 0.39 eV, where ε is −3.7 + 62i across c and 14 + 54i along c.", "The order of its spins splits polarisations that the structure makes alike, so its contrast between polarisations and any hyperbolic range may owe something to that order, and aren't given as values.", "The remaining notes are on the crystal's structure and ground state.", "The magnetic order is undecided, since the lowest states are too close to rank with confidence. Only some starts reach its moments, and DFT often gives such a metal moments that the real one lacks, so this one's may not be real."]}, "run_times": {"this_property": ["r²SCAN single point with independent-particle optics (13 atoms, 600 k-points, 191 bands, k·p interpolation between the k-points, spin-polarised): 2.5 min on 16 vCPUs (AMD EPYC)."]}}